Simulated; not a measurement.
{"series": "dissociative adsorption, as the face changes (reaction: AlCl₃(g) → AlCl₂* + Cl*; crystal: 4H-SiC; cover of the other sites: H; site: an atom of a step's edge and the lower terrace's nearest)", "what_changes": "the face", "about": "These values are gathered from the members' own records, and the series may have further members that aren't given here. A pair of members is compared in the methods that have both. The methods disagree on it if two put it in opposite orders, each by more than any stated margin, and it's otherwise too close to tell if one is within that margin. Signs are counted likewise. A percentage is null where the mean size is within the margin. Agreement between methods doesn't show that they're right.", "quantities": [{"quantity": "the adsorption energy, in eV", "methods_and_checks": ["Plane-wave PAW DFT on slabs in the DFT code, with no zero-point terms. A learned potential proposed the structures, r²SCAN+rVV10 converged them, and any other method is a single point on those. This sort of step missed our check against measurements. Against 3 measured activation energies of hydrides' and HCl's sticking on Si(001) and Ge(001), with zero-point terms added and the lowest of our mechanisms for each, r²SCAN+rVV10 was off by 0.33 eV on average (98% of their mean size), and too low in each. On the same structures the error was 0.26 eV (77%) in HSE06-D3(BJ), 0.21 eV (62%) in rev-vdW-DF2, 0.19 eV (57%) in RPBE. An apparent activation energy of sticking is only a rough measure of the saddle's energy from the gas. RPBE has no dispersion term, so can put a state that dispersion binds, as it does a large adsorbed molecule, far too high. The methods' agreement is therefore also counted without it."], "members": [{"member": "(000-1) with bilayer steps, at an atom of a step's edge and the lower terrace's nearest (bare Si and bare C)", "r²SCAN+rVV10": -3.42, "HSE06-D3(BJ)": -4.01, "rev-vdW-DF2": -3.34, "RPBE": -2.0}, {"member": "(0001) with bilayer steps, at an atom of a step's edge and the lower terrace's nearest (bare C and bare Si)", "r²SCAN+rVV10": -3.65, "HSE06-D3(BJ)": -4.18, "rev-vdW-DF2": -3.59, "RPBE": -2.3}], "agreement": {"margin": 0.03, "all methods but RPBE": {"on_each_member's_sign": {"agree": 2, "disagree": 0}, "on_each_pair's_order": {"agree": 1, "disagree": 0}}, "all methods": {"on_each_member's_sign": {"agree": 2, "disagree": 0}, "on_each_pair's_order": {"agree": 1, "disagree": 0}}, "HSE06-D3(BJ) against r²SCAN+rVV10": {"on_each_member's_sign": {"agree": 2, "disagree": 0}, "on_each_pair's_order": {"agree": 1, "disagree": 0}, "mean_difference": -0.56, "mean_absolute_difference_as_percent_of_the_mean_size": 15.8, "mean_absolute_difference_in_changes_between_members_as_percent_of_their_mean_size": 26.1}, "rev-vdW-DF2 against r²SCAN+rVV10": {"on_each_member's_sign": {"agree": 2, "disagree": 0}, "on_each_pair's_order": {"agree": 1, "disagree": 0}, "mean_difference": 0.07, "mean_absolute_difference_as_percent_of_the_mean_size": 2.0, "mean_absolute_difference_in_changes_between_members_as_percent_of_their_mean_size": 8.7}, "RPBE against r²SCAN+rVV10": {"on_each_member's_sign": {"agree": 2, "disagree": 0}, "on_each_pair's_order": {"agree": 1, "disagree": 0}, "mean_difference": 1.39, "mean_absolute_difference_as_percent_of_the_mean_size": 39.2, "mean_absolute_difference_in_changes_between_members_as_percent_of_their_mean_size": 30.4}}}]}